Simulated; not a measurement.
{"formula": "In2Ge2O7", "space_group": "Fd-3m", "property": "point defect", "of": {"defect": "O vacancy", "site": ["O", "48f", 0.4214, 0.125, 0.125]}, "method": {"name": "DD-RSH-CAM supercell at one k-point, with the atoms held where r²SCAN left them after a search in PBEsol, and corrected for its size", "program": "VASP 6.6.1, with our DFT code for the band gap and the permittivities, and pydefect 0.10.1 for the correction", "known_error": "Seven anion vacancies' levels were 0.2 eV from measured ones on average."}, "notes": ["The remaining notes are on the crystal's structure and ground state.", "The gap of an oxide of Zn, Cd, In or tetravalent Sn in r²SCAN is often half the real one."], "caution": "Some of these results are doubtful; see the notes after them.", "structure": {"origin_choice": 2, "cell": {"a": 9.738}, "sites": [["In", "16c", 0, 0, 0], ["Ge", "16d", 0.5, 0.5, 0.5], ["O", "8a", 0.125, 0.125, 0.125], ["O", "48f", 0.4214, 0.125, 0.125]], "relaxed_in": "r²SCAN", "starting_structure": "a calculated one from the Materials Project"}, "values": {"host_band_gap_eV": 4.15, "stable_charges": [2, 1, 0], "further_charges_may_be_stable": true, "transition_levels": [{"charges": "+2/+1", "above_valence_band_eV": 4.12, "below_conduction_band_eV": 0.03, "kind": "shallow donor"}, {"charges": "+1/0", "above_valence_band_eV": 4.15, "below_conduction_band_eV": 0.0, "kind": "shallow donor"}]}, "ground_state": {"method": "r²SCAN", "program": "our DFT code", "energy_above_hull_meV_per_atom": 0, "magnetic_order": "none"}, "notes_on_the_results": {"notes": ["Charges from +2 to 0 were calculated, in a supercell of 88 atoms whose images lie 9.7 Å apart. There, at one mean-value k-point, away from Γ, VASP relaxed eight defect structures with PBEsol, and then, with r²SCAN, the best at each charge that the defect held. A relaxation stops, often at its first step in the second functional, once it is predicted to gain under 4 meV more in the first or 8 meV in the second, and that gain is counted. One that runs out of steps may have up to 50 meV left. The size correction (after Kumagai and Oba) uses a static permittivity of 19.8. Of two sites it is on the one that is lowest at a charge of +2, by 2.70 eV in PBEsol. Its other charges were started only there, and on another site its levels may differ.", "VASP then ran DD-RSH-CAM on three of the defect's structures and on the perfect cell, with the atoms held. Those are the states that were stable in r²SCAN or might become so, and the hybrid hasn't tested any other charge. The valence-band top is the perfect cell's highest level, moved by r²SCAN's step from its k-point to the true top, and the gap of 4.1 eV is DD-RSH-CAM's by our DFT code. DD-RSH-CAM's share of exact exchange falls from 100% at short range to 23% at long range, which is the inverse of the crystal's electronic permittivity, and is half way between at 0.3 Å.", "As the Fermi level rises through the gap, the defect's charge goes from +2 to +1, then 0. (+2/+1) is shallow: no deeper state of its electron was found, and a hydrogen-like model with a calculated band mass of 0.23 free-electron masses binds it by roughly 0.032 eV. (+1/0) is shallow: no deeper state of its electron was found, and a hydrogen-like model with a calculated band mass of 0.23 free-electron masses binds it by under 0.01 eV. No negative state was found to be stable in the gap.", "Counting from the valence-band top, the study from r²SCAN's energies, in HSE06's gap of 3.1 eV, has (+2/+1) shallow, about 0.032 eV from the conduction-band bottom by a hydrogen-like model; (+1/0) shallow, under 0.01 eV from the conduction-band bottom by a hydrogen-like model.", "At a charge of +2, its 2 nearest Ge (at first 1.88 Å away) move about 0.2 Å outwards.", "No run was made at a negative charge, since the search stops where PBEsol shows no level of the defect's own for more electrons, so such a state isn't ruled out.", "A shallow level's depth isn't the hybrid's own, since the model takes its mass and permittivity from the study in r²SCAN. In our tests on nine oxides of Zn, Cd or main-group metals, DD-RSH-CAM's gap was always wider than the measured one, by 0.7 eV on average. So this gap may be too wide, and levels may lie nearer one edge or both than is given."]}, "run_times": {"this_property": ["Our DFT code, r²SCAN DFPT permittivity and Born charges with their ground state (22 atoms, 4×4×4 k-mesh, further k-points of its own for the field's response): 1.9 min on 4 vCPUs (Intel Xeon Platinum 8259CL).", "Our DFT code, RPA@r²SCAN dielectric matrix at one q-point with its ground state (22 atoms, 4 k-points, 963 empty bands, 150 eV screening cutoff): 11 s on 16 vCPUs (AMD EPYC).", "Our DFT code, DD-RSH-CAM single point (22 atoms, 4×4×4 k-mesh): 31 s on 16 vCPUs (AMD EPYC).", "Our DFT code, DD-RSH-CAM's screened stand-in single point with band energies (22 atoms, 4×4×4 k-mesh, bands at 1 k-point): 56 s on 16 vCPUs (Intel Xeon).", "Our DFT code, r²SCAN single point (22 atoms, 4×4×4 k-mesh): 5 s on 4 vCPUs (AMD EPYC 9R45).", "Our DFT code, HSE06 single point with band energies (22 atoms, 4×4×4 k-mesh, bands at 1 k-point): 37 s on 16 vCPUs (AMD EPYC).", "Our DFT code, r²SCAN single point with band energies (22 atoms, 5×5×5 k-mesh, bands at 4 k-points): 7 s on 4 vCPUs (AMD EPYC 9R45).", "Our DFT code, r²SCAN DFPT Γ-point phonons, permittivity and Born charges with their ground state (22 atoms, 4×4×4 k-mesh, further k-points of its own for the field's response): 2.2 min on 4 vCPUs (Intel Xeon).", "pydefect, finite-size charge corrections, 12 runs: 2 to 3 s each on 4 vCPUs, summing to 27 s.", "Its runs, timed or not, include those on the perfect crystal, and the semilocal search for the defect's structures."]}}